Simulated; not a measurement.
{"formula": "TiFeAl5", "space_group": "P4/mmm", "property": "optical response and colour of a metal", "method": {"name": "r²SCAN", "program": "dft", "known_error": "In our tests on 21 metals, its reflectance near 633 nm missed the measured one by 4 percentage points in the median, but by 19 to 28 in copper, TiN and AuAl₂, and in an earlier test by 38 in VN."}, "notes": ["The spectrum is that of independent particles, without local fields or spin–orbit coupling. The free electrons' damping isn't calculated, but taken as 0.1 eV. The transitions between bands are smeared by 0.1 eV, and their lifetimes, which would smooth peaks and dips, are left out.", "A reflectance is a flat surface's at normal incidence, and the colour is that of its mirror reflection in daylight. They and ε are means over polarisations. The film is free-standing and has that mean ε, and the sunlight is AM1.5G. The sphere is far smaller than the wavelength, and a value for a range is a mean over photon energy. The dip is the lowest clear local minimum from 390 to 750 nm, and its place is only rough.", "These are the figures of the magnetic order that is given, and can change much with that order. The plasma energy and colour can be far off if the moments are false.", "The lowest plasmon is taken as the first energy at which ε₁ rises through zero with an ε₂ under 2, or under 5 if that zero is sharp. The strongest peak of energy loss can lie far higher. Over 8 eV ε₁ often grazes zero, so the plasmon can be many eV wide, and another zero could have counted. Its energy hasn't been tested against measurement.", "The remaining notes are on the crystal's structure and ground state.", "r²SCAN puts the magnetic metals Cr, Fe and Co too low in energy beside many of their compounds, so one that has been made can seem unstable, most of all where that element is among its competing phases.", "r²SCAN can give a metal moments that are too large, or that the real one lacks, and can choose the wrong order."], "values": {"unscreened_plasma_energy_of_free_electrons_eV": 3.43, "least_unscreened_plasma_energy_over_polarisations_eV": 3.23, "polarisation_of_plasmon_and_onset": "none, as they are those of the mean ε", "lowest_plasmon_eV": 17.03, "interband_onset_eV": null, "reflectance_percent": {"450 nm": 45, "550 nm": 46, "633 nm": 52, "650 nm": 53}, "permittivity_at_633_nm": {"ε1": 0.98, "ε2": 19}, "dip_in_reflectance": {"wavelength_nm": 510, "reflectance_percent": 44}, "interband_ε2": {"0.5 eV": 40, "0.75 eV": 26, "1 eV": 23, "1.25 eV": 28, "1.5 eV": 27, "2 eV": 18, "3 eV": 15, "5 eV": 14}, "colour_CIELAB": {"L*": 74, "a*": 4, "b*": 3, "C*": 5}, "sunlight_absorbed_by_an_opaque_piece_percent": 47, "daylight_through_a_10_nm_film_percent": 28, "width_of_hyperbolic_range_eV": 0.0, "absorption_of_a_small_sphere_in_water_um2_per_um3": {"400 to 700 nm": 14, "700 to 1350 nm": 5.1}, "mean_interband_ε2_from_800_to_2500_nm": 27}, "structure": {"cell": {"a": 4.043, "c": 6.564}, "sites": [["Ti", "1a", 0, 0, 0], ["Fe", "1b", 0, 0, 0.5], ["Al", "1c", 0.5, 0.5, 0], ["Al", "4i", 0, 0.5, 0.2986]], "relaxed_in": "r²SCAN", "starting_structure": "a calculated one from the Alexandria database"}, "ground_state": {"method": "r²SCAN", "program": "dft", "energy_above_hull_meV_per_atom": 42, "magnetic_order": "antiferromagnetic"}, "notes_on_the_results": {"notes": ["The free electrons' plasma energy is 3.43 eV (3.5 across c and 3.2 along c). The mean ε₁ first rises through zero at 0.84 eV, but with an ε₂ of 27 that is too damped to count as a plasmon. The lowest zero that is sharp, or has little loss, is the plasmon at 17.03 eV.", "The mean ε₂ of the transitions between bands is already over 1 at 0.3 eV, the lowest energy that is looked at, so no onset is given. A clear window, in which it stays under 1 just above the plasmon, is looked for only where the plasmon lies under 5 eV.", "At 633 nm, by axis, ε is 2.0 + 20i across c and −1.1 + 18i along c.", "The absorption of a small sphere of it in water has no strong, clear peak between 0.5 and 5 eV, but rises to 38 μm² per μm³ by 5 eV. The sphere's plasmon needs ε₁ near −3.5 and a small ε₂.", "From 4.15 eV to 5.01 eV, ε₁ is negative for one polarisation and positive for another, and that is the widest of several such stretches. But to count as hyperbolic it has to be larger in size than ε₂ in both, and no such range is 0.05 eV wide. Within that stretch it comes nearest at 4.44 eV, where ε is −1.7 + 15i across c and 1.8 + 17i along c."]}, "run_times": {"this_property": ["r²SCAN single point with independent-particle optics (14 atoms, 400 k-points, 200-point k-mesh for the optics, 131 bands, k·p interpolation between the k-points, spin-polarised): 53 s on 16 vCPUs (AMD EPYC)."]}}